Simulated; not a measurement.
{"formula": "SrZrSi3O9", "space_group": "P-6c2", "property": "electronic permittivity and Born charges", "method": {"name": "HSE06 perturbation theory, with the ions held, on the structure from r²SCAN", "program": "dft", "known_error": "In our tests of HSE06 on 19 crystals without moments, the electronic permittivity was typically 2% from the measured one, and at worst 35% too low."}, "notes": ["The indices and the reflectance, at normal incidence, hold well below the gap and above the vibrations, and the polarisability is by Clausius and Mossotti's relation. A single permittivity is a mean over directions, and the single index and the reflectance follow from the mean electronic permittivity. The principal indices are listed lowest first, and the birefringence is their spread.", "Tensors have x along a and y in the plane of a and b, and a Born tensor is that of the atom at its site's listed position, with a row for each direction of the field. An element's sites are numbered in the structure's order.", "The structure's stability wasn't tested in HSE06.", "The remaining notes are on the crystal's structure and ground state.", "The gap in r²SCAN is typically 20 to 30% too narrow, by our tests."], "structure": {"cell": {"a": 6.632, "c": 10.071}, "sites": [["Sr", "2a", 0, 0, 0], ["Zr", "2c", "1/3", "2/3", 0], ["Si", "6k", 0.4323, 0.0531, 0.25], ["O", "6k", 0.4202, 0.2929, 0.25], ["O", "12l", 0.0866, 0.3917, 0.1162]], "relaxed_in": "r²SCAN", "starting_structure": "a guess, made by putting other elements into a known structure and scaling its cell"}, "values": {"electronic_permittivity": 2.74, "refractive_index": 1.65, "principal_refractive_indices": [1.648, 1.648, 1.665], "birefringence": 0.017, "reflectance_below_the_gap": 0.061, "electronic_polarisability_Å3_per_formula_unit": 16.8, "electronic_permittivity_tensor": [[2.72, 0, 0], [0, 2.72, 0], [0, 0, 2.77]], "born_charges_e": [{"site": "Sr", "mean": 2.55, "tensor": [[2.75, 0, 0], [0, 2.75, 0], [0, 0, 2.15]]}, {"site": "Zr", "mean": 4.92, "tensor": [[4.7, 0, 0], [0, 4.7, 0], [0, 0, 5.36]]}, {"site": "Si", "mean": 3.36, "tensor": [[2.81, -0.06, 0], [0.41, 3.8, 0], [0, 0, 3.48]]}, {"site": "O1", "mean": -1.79, "tensor": [[-1.4, 0.47, 0], [0.26, -2.8, 0], [0, 0, -1.16]]}, {"site": "O2", "mean": -2.03, "tensor": [[-1.67, -0.36, 0.73], [-0.39, -2.03, 0.47], [0.77, 0.58, -2.41]]}]}, "ground_state": {"method": "r²SCAN", "program": "dft", "energy_above_hull_meV_per_atom": 10, "magnetic_order": "none"}, "run_times": {"this_property": ["HSE06 single point (28 atoms, 18 k-points): 34 s on 16 vCPUs (Intel Xeon).", "HSE06 DFPT permittivity and Born charges with their ground state (28 atoms, 18 k-points, further k-points of its own for the field's response): 98 s on 32 vCPUs (Intel Xeon).", "Together these used 61 vCPU-minutes."]}}